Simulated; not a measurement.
{"formula": "CsHoZnTe3", "space_group": "Cmcm", "property": "relaxed structure and ground state", "method": {"name": "AM05", "program": "VASP 6.6.1", "in_general": "The crystal is relaxed with density functional theory in VASP, a plane-wave PAW code, using AM05, a GGA functional, with spin. DFT starts from a learned potential's guess (PET-MAD or PET-OMat) where that lies near the starting structure, and from the starting structure too where the guess goes far. A few collinear magnetic orders are tried wherever a moment survives, and the relaxation keeps the starting symmetry unless such an order lowers it. All this is at 0 K, for perfectly ordered crystals, without zero-point energy, spin–orbit coupling, a Hubbard U or long-range dispersion forces. VASP gives the energies, forces and stresses, and our own optimiser moves the atoms and the cell, with the stress corrected for the finite cutoff.", "caveats": ["Holding 4f in the core can leave false steps in formation energy against La and Lu, which keep it in the valence. We haven't measured them in AM05. A frozen 4f shell overstates the lanthanides' contraction. In our r²SCAN tests against measured cells, insulators' volumes were typically 2% too large with Pr or Nd and 1 to 2% too small with Dy to Tm, against 0.5% too large with Y, La or Lu.", "Spin–orbit coupling, which is left out, may narrow this gap. In our tests on 257 tellurides, pooled over methods from PBE and r²SCAN to hybrids and G₀W₀, it took 0.2 eV off the gap in the median, and up to 0.6.", "Our PAW files hold the 4f electrons of Ho in the core, as those of a trivalent ion, so its 4f moments and levels are left out unless a method treats that shell by name."]}, "notes": ["Ho is calculated as trivalent, with its 4f electrons held in the core, so their moment and levels are left out.", "Holding 4f in the core can leave false steps in formation energy against La and Lu, which keep it in the valence. We haven't measured them in AM05. A frozen 4f shell overstates the lanthanides' contraction. In our r²SCAN tests against measured cells, insulators' volumes were typically 2% too large with Pr or Nd and 1 to 2% too small with Dy to Tm, against 0.5% too large with Y, La or Lu."], "values": {"volume_Å3_per_atom": 35.9, "density_g_per_cm3": 5.75, "formation_energy_eV_per_atom": -1.064, "band_gap_eV": 1.31, "least_direct_gap_eV": 1.31, "magnetic_order_without_4f_moments": "none"}, "structure": {"cell": {"a": 4.353, "b": 17.2, "c": 11.508}, "sites": [["Cs", "4c", 0, 0.251, 0.25], ["Ho", "4a", 0, 0, 0], ["Zn", "4c", 0, 0.5339, 0.25], ["Te", "4c", 0, 0.9389, 0.25], ["Te", "8f", 0, 0.3825, 0.5587]], "relaxed_in": "AM05", "starting_structure": "a measured one from the Crystallography Open Database", "before_relaxation": {"space_group": "Cmcm", "cell": {"a": 4.376, "b": 16.721, "c": 11.582}, "sites": [["Cs", "4c", 0, 0.2555, 0.25], ["Ho", "4a", 0, 0, 0], ["Zn", "4c", 0, 0.5397, 0.25], ["Te", "4c", 0, 0.9411, 0.25], ["Te", "8f", 0, 0.3776, 0.556]]}}, "measured": ["Measured at 153 K: a = 4.376 Å, b = 16.721 Å and c = 11.582 Å (Yao et al., Inorganic Chemistry, 2004; COD 4312035). The relaxed volume is 1.7% larger. In the measured cell, the relaxed fractional coordinates put every atom within 0.10 Å of its measured place."], "notes_on_the_results": {"notes": ["Relaxed CsHoZnTe₃: space group Cmcm, 12 atoms in the primitive cell, 35.90 Å³ per atom, 5.75 g/cm³", "Neighbours: Cs has 8 Te (4 at 3.85, 2 at 3.90 and 2 at 4.21 Å). Ho has 6 Te (4 at 3.05 and 2 at 3.06 Å) [HoTe₆ octahedron]. Zn has 4 Te (2 at 2.63 and 2 at 2.72 Å) [ZnTe₄ tetrahedron, angles 106 to 114°]. Te1 has 2 Zn at 2.72 Å (106° apart), 2 Ho at 3.06 Å and 2 Cs at 3.90 Å. Te2 has 1 Zn at 2.63 Å, 2 Ho at 3.05 Å and 3 Cs (2 at 3.85 and 1 at 4.21 Å). The shortest Ho–Zn distance is 3.65 Å.", "Formation energy: −1.064 eV per atom, from bcc Cs (space group Im-3m), hcp Ho (space group P6_3/mmc), hcp Zn (space group P6_3/mmc) and trigonal Te (space group P3_121).", "Magnetism: no moments survive from a start with parallel spins. Ho's 4f moment is left out, since its 4f electrons are held in the core.", "Band gap (AM05): 1.31 eV, direct, at Γ. Spin–orbit coupling, which is left out, may narrow this gap. In our tests on 257 tellurides, pooled over methods from PBE and r²SCAN to hybrids and G₀W₀, it took 0.2 eV off the gap in the median, and up to 0.6."]}, "run_times": {"this_calculation": ["VASP, AM05 single point (12 atoms, 20 k-points, spin-polarised, light settings): 69 s on 16 vCPUs (AMD EPYC).", "The learned potential PET-OMat, finite-difference Hessian to precondition DFT's relaxation, 2 runs (12 atoms): 6 to 11 s each on 4 vCPUs (AMD EPYC).", "VASP, AM05 relaxation, 2 runs (12 atoms): 2.8 min (81 k-points, 3 steps) and 2.9 min (20 k-points, 4 steps) on 16 vCPUs (AMD EPYC).", "VASP, AM05 single point with band energies (12 atoms, 24 k-points, bands at 52 k-points): 2.5 min on 16 vCPUs (AMD EPYC).", "Together these used 2.5 vCPU-hours."]}}